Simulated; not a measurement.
{"formula": "CaAu4Ge2", "space_group": "C2/m", "property": "relaxed structure and formation energy", "method": {"name": "r²SCAN", "program": "dft", "known_error": "On alloys and other crystals with few anions or none in our tests, it missed measured formation enthalpies by 0.05 eV per atom and volumes by 1.5% on average. Its competing phases and elements may have used any of our builds. Put on one zero, their energies agreed within 0.13 meV per atom in nine of ten, but about one magnetic run in fifty ended in another state."}, "notes": ["The values with spin–orbit coupling rest on a further run, with no atom moved. All the others leave it out.", "The hull is built from a list of measured and predicted phases of these elements, in the same method. Most of those were relaxed by a learned potential and then loosely by DFT, which in a few left the potential's cell as it was.", "In our tests the cohesive energies of 22 transition metals missed by 0.4 eV per atom on average, and a compound carries its elements' errors in proportion.", "The states at the Fermi level are averaged over about 0.1 eV.", "The formation energy is relative to fcc Ca, fcc Au and diamond Ge.", "Our list of phases has no other structure of this formula, so none was compared."], "values": {"formation_energy_eV_per_atom": -0.346, "energy_above_hull_meV_per_atom": 31, "cohesive_energy_eV_per_atom": 3.71, "band_gap_eV": 0.0, "states_at_fermi_level_per_eV_per_atom": 0.19, "unenhanced_sommerfeld_coefficient_mJ_per_K2_per_mol_of_atoms": 0.44, "density_g_per_cm3": 11.2, "volume_Å3_per_atom": 20.61, "magnetic_order": "none", "formation_energy_with_spin_orbit_eV_per_atom": -0.344, "band_gap_with_spin_orbit_eV": 0.0, "states_at_fermi_level_with_spin_orbit_per_eV_per_atom": 0.2, "dimensions_of_bonding": 3, "is_polar": false, "nearest_neighbours_Å": {"Au–Ge": 2.54, "Ca–Au": 3.19}, "neighbours": {"Ca": "8 Au (4 at 3.19 and 4 at 3.22 Å) and 4 Ge at 3.23 Å", "Au": "2 Ge at 2.54 and 2.56 Å (141° apart), 4 Au (2 at 2.89, 1 at 2.91 and 1 at 3.03 Å) and 2 Ca at 3.19 and 3.22 Å", "Ge": "4 Au (2 at 2.54 and 2 at 2.56 Å), 1 Ge at 2.56 Å and 2 Ca at 3.23 Å"}, "lowest_mixture_of_other_formulas": [{"formula": "Ca3Au9Ge2", "space_group": "Pnnm", "share_of_atoms": 0.444, "formation_energy_eV_per_atom": -0.557, "structure_is_from": "the Materials Project"}, {"formula": "CaAu6", "space_group": "C2/c", "share_of_atoms": 0.333, "formation_energy_eV_per_atom": -0.388, "structure_is_from": "OQMD"}, {"formula": "Ge", "share_of_atoms": 0.222}], "energy_above_that_mixture_meV_per_atom": 31}, "structure": {"cell": {"a": 7.576, "b": 5.935, "c": 6.685, "beta": 106.25}, "sites": [["Ca", "2a", 0, 0, 0], ["Au", "8j", 0.1674, 0.2449, 0.6701], ["Ge", "4i", 0.4541, 0, 0.8009]], "relaxed_in": "r²SCAN", "before_relaxation": {"source": "a calculated one from the Alexandria database", "space_group": "C2/m", "cell": {"a": 7.747, "b": 5.99, "c": 6.703, "beta": 106.69}, "sites": [["Ca", "2a", 0, 0, 0], ["Au", "8j", 0.1681, 0.2451, 0.6715], ["Ge", "4i", 0.4538, 0, 0.7985]]}}, "notes_on_the_results": {"notes": ["DFT reaches this structure both by itself and after a learned potential has taken the relaxation's first steps. No distortion of lower symmetry was looked for, except any that an order of spins or orbitals brings, so the crystal may be unstable against one.", "The relaxed crystal is itself among the listed phases, one from Alexandria.", "No lower state came from starting with parallel spins.", "Its electrons could fill whole bands, but these overlap the next by at least 1.47 eV."]}, "run_times": {"relaxation_and_ground_state": ["The learned potential PET-MAD, first guess at the structure, which DFT may not use (7 atoms): 15 s on 4 vCPUs (AMD EPYC).", "r²SCAN single point, 6 runs (7 atoms): from 10 s (75 k-points, spin-polarised) to 26 s (600 k-points) on 4 vCPUs (AMD EPYC), summing to 97 s.", "r²SCAN relaxation (7 atoms, 300 k-points, 7 steps): 19 s on 16 vCPUs (AMD EPYC).", "r²SCAN relaxation (7 atoms, 108 k-points, 5 steps): 13 s on 4 vCPUs (AMD EPYC).", "r²SCAN single point with band energies (7 atoms, 320 k-points, bands at 417 k-points): 11 s on 16 vCPUs (AMD EPYC).", "r²SCAN single point with density of states (7 atoms, 147 k-points, 1,176-point k-mesh for the density of states): 8 s on 16 vCPUs (AMD EPYC).", "r²SCAN+SOC single point with density of states (7 atoms, 147 k-points, 1,176-point k-mesh for the density of states): 35 s on 16 vCPUs (AMD EPYC).", "Together these used 28 vCPU-minutes."]}}